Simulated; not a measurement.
{"formula": "Sc5CoRu4", "space_group": "P4/mmm", "property": "optical response and colour of a metal", "method": {"name": "r²SCAN", "program": "dft", "known_error": "In our tests on 21 metals, its reflectance near 633 nm missed the measured one by 4 percentage points in the median, but by 19 to 28 in copper, TiN and AuAl₂, and in an earlier test by 38 in VN."}, "notes": ["The spectrum is that of independent particles, without local fields or spin–orbit coupling. The free electrons' damping isn't calculated, but taken as 0.1 eV. The transitions between bands are smeared by 0.1 eV, and their lifetimes, which would smooth peaks and dips, are left out.", "A reflectance is a flat surface's at normal incidence, and the colour is that of its mirror reflection in daylight. They and ε are means over polarisations. The film is free-standing and has that mean ε, and the sunlight is AM1.5G. The sphere is far smaller than the wavelength, and a value for a range is a mean over photon energy. The dip is the lowest clear local minimum from 390 to 750 nm, and its place is only rough.", "These are the figures of the magnetic order that is given, and can change much with that order. The plasma energy and colour can be far off if the moments are false.", "The lowest plasmon is taken as the first energy at which ε₁ rises through zero with an ε₂ under 2, or under 5 if that zero is sharp. The strongest peak of energy loss can lie far higher. Over 8 eV ε₁ often grazes zero, so the plasmon can be many eV wide, and another zero could have counted. Its energy hasn't been tested against measurement.", "The remaining notes are on the crystal's structure and ground state.", "r²SCAN puts the magnetic metals Cr, Fe and Co too low in energy beside many of their compounds, so one that has been made can seem unstable, most of all where that element is among its competing phases.", "r²SCAN can give a metal moments that are too large, or that the real one lacks, and can choose the wrong order."], "values": {"unscreened_plasma_energy_of_free_electrons_eV": 5.65, "least_unscreened_plasma_energy_over_polarisations_eV": 4.28, "polarisation_of_plasmon_and_onset": "across c", "lowest_plasmon_eV": 11.42, "interband_onset_eV": null, "reflectance_percent": {"450 nm": 41, "550 nm": 41, "633 nm": 37, "650 nm": 37}, "permittivity_at_633_nm": {"ε1": 3.8, "ε2": 9.2}, "dip_in_reflectance": {"wavelength_nm": 640, "reflectance_percent": 37}, "interband_ε2": {"0.5 eV": 47, "0.75 eV": 37, "1 eV": 19, "1.25 eV": 11, "1.5 eV": 8.6, "2 eV": 9.2, "3 eV": 14, "5 eV": 12}, "colour_CIELAB": {"L*": 70, "a*": -5, "b*": -1, "C*": 5}, "sunlight_absorbed_by_an_opaque_piece_percent": 42, "daylight_through_a_10_nm_film_percent": 34, "width_of_hyperbolic_range_eV": 0.0, "absorption_of_a_small_sphere_in_water_um2_per_um3": {"400 to 700 nm": 14, "700 to 1350 nm": 9.2}, "mean_interband_ε2_from_800_to_2500_nm": 24}, "structure": {"cell": {"a": 3.192, "c": 15.848}, "sites": [["Sc", "1a", 0, 0, 0], ["Sc", "2g", 0, 0, 0.2013], ["Sc", "2g", 0, 0, 0.4017], ["Co", "1d", 0.5, 0.5, 0.5], ["Ru", "2h", 0.5, 0.5, 0.101], ["Ru", "2h", 0.5, 0.5, 0.3037]], "relaxed_in": "r²SCAN", "starting_structure": "a calculated one from the Alexandria database"}, "ground_state": {"method": "r²SCAN", "program": "dft", "energy_above_hull_meV_per_atom": 7, "magnetic_order": "ferromagnetic"}, "notes_on_the_results": {"notes": ["The free electrons' plasma energy is 5.65 eV (6.2 across c and 4.3 along c). The plasmon is given for light polarised across c, where the crystal conducts best. That polarisation's ε₁ first rises through zero at 1.72 eV, but with an ε₂ of 7.9 that is too damped to count as a plasmon. The lowest zero that is sharp, or has little loss, is the plasmon at 11.42 eV.", "Up to 8 eV, the mean ε₂ of the transitions between bands has a local peak of 20 at 3.9 eV. For light polarised across c, the ε₂ of the transitions between bands is already over 1 at 0.3 eV, the lowest energy that is looked at, so no onset is given. A clear window, in which it stays under 1 just above the plasmon, is looked for only where the plasmon lies under 5 eV.", "At 633 nm, by axis, ε is 6.0 + 9.0i across c and −0.48 + 9.7i along c. Depending on the polarisation, it reflects 34% across c and 43% along c, a contrast of 9 points.", "Between 0.5 and 5 eV, a small sphere of it in water absorbs with its most prominent peak at 1.64 eV, where its cross-section for each volume is 19 μm² per μm³ and ε is −2.1 + 7.9i for the polarisation that absorbs most. By 5 eV that cross-section has risen further, to 43. The sphere's plasmon needs ε₁ near −3.5 and a small ε₂.", "From 1.73 eV to 1.98 eV, ε₁ is negative for one polarisation and positive for another. But to count as hyperbolic it has to be larger in size than ε₂ in both, and no such range is 0.05 eV wide. Within that stretch it comes nearest at 1.83 eV, where ε is 2.7 + 7.9i across c and −3.3 + 10i along c."]}, "run_times": {"this_property": ["r²SCAN single point with independent-particle optics (10 atoms, 512 k-points, 128-point k-mesh for the optics, 169 bands, k·p interpolation between the k-points, spin-polarised): 3.1 min on 4 vCPUs (AMD EPYC)."]}}